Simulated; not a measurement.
{"formula": "CoMnP2O7", "space_group": "P1", "property": "magnetic ground state among collinear orders", "method": {"name": "r²SCAN+U (U = 2.3 eV on Co and 1.7 eV on Mn)", "program": "dft", "known_error": "On oxides and halides with a U in our tests, it told rightly whether a magnet has a net moment or is an antiferromagnet in 158 of 184, missed measured ordered moments by 0.3 μB on average, and gave an order to 10 of 11 that really have none. Its competing phases and elements may have used one too. Put on one zero, their energies agreed within 0.13 meV per atom in nine of ten, but about one magnetic run in fifty ended in another state."}, "notes": ["The moments are spins alone, and a site's is that within a sphere whose radius is about 0.4 of its atom's shortest bond.", "A label such as O5 counts that element's sites, in the structure's order.", "In our tests on oxides, the gap in r²SCAN with a U missed measured ones by 0.5 eV on average, and was about as often too wide as too narrow.", "With a U, an order of the d orbitals can distort a crystal far more than it really does."], "caution": "Some of these results are doubtful; see the notes after them.", "values": {"magnetic_order": "antiferromagnetic", "kind_of_order_is_decided_in_this_method": true, "net_moment_μB_per_formula_unit": 0.0, "site_moments_μB": {"Co": [2.63, -2.63], "Mn": [4.25, -4.25], "O5": [0.04, -0.04], "O3": [0.04, -0.04], "O6": [0.03, -0.03], "O1": [0.04, -0.04]}, "list_of_orders": [{"order": "the ground state's order (spins opposed in none of the Co–Mn pairs at 3.22 Å, all at 3.43 Å, none at 3.45 Å and all of the Co–Co pairs at 4.52 Å)", "energy_meV_per_magnetic_atom": -2.0}, {"order": "spins opposed in none of the Co–Mn pairs at 3.22 Å, none at 3.43 Å, none at 3.45 Å and all of the Co–Co pairs at 4.52 Å", "energy_meV_per_magnetic_atom": -1.9}, {"order": "spins opposed in all of the Co–Mn pairs at 3.22 Å, all at 3.43 Å, all at 3.45 Å and all of the Co–Co pairs at 4.52 Å", "energy_meV_per_magnetic_atom": -1.8}, {"order": "Co opposed to Mn (spins opposed in all of the Co–Mn pairs at 3.22 Å, all at 3.43 Å, all at 3.45 Å and none of the Co–Co pairs at 4.52 Å)", "energy_meV_per_magnetic_atom": -0.3}, {"order": "parallel spins", "energy_meV_per_magnetic_atom": 0}]}, "structure": {"cell": {"a": 4.523, "b": 5.331, "c": 5.371, "alpha": 104.15, "beta": 97.62, "gamma": 97.77}, "sites": [["Co", "1a", 0, 0, 0], ["Mn", "1a", 0.0083, 0.3798, 0.6178], ["P", "1a", 0.411, 0.9018, 0.5361], ["P", "1a", 0.5932, 0.4679, 0.1055], ["O", "1a", 0.2167, 0.7808, 0.7037], ["O", "1a", 0.2377, 0.0511, 0.3769], ["O", "1a", 0.2931, 0.315, 0.9415], ["O", "1a", 0.4991, 0.6512, 0.3523], ["O", "1a", 0.7135, 0.0638, 0.6866], ["O", "1a", 0.7689, 0.6305, 0.96], ["O", "1a", 0.7861, 0.2983, 0.2243]], "relaxed_in": "r²SCAN+U (U = 2.3 eV on Co and 1.7 eV on Mn)", "starting_structure": "a calculated one from the Open Quantum Materials Database"}, "ground_state": {"method": "r²SCAN+U", "program": "dft", "energy_above_hull_meV_per_atom": 2}, "notes_on_the_results": {"notes": ["By their coarse meshes of k-points, the list's energies can be several meV off.", "The crystal's structure is within 0.1 Å of space group C2.", "The crystal's relaxation began in space group C2 with 11 atoms in the primitive cell, and didn't keep that symmetry.", "Spins are parallel out to 3.22 Å, and opposed in all of the Co–Mn pairs at 3.43 Å and in none at 3.45 Å. The spins form (1 0 −1) layers 1.4 to 2.2 Å apart, two up and two down.", "This is the lowest state found from 16 collinear starts. The list's distances and energies, per Co or Mn atom, are from rougher runs with fewer k-points, on the structure relaxed from parallel spins. With the full k-points, and relaxed only where that promised a gain, this state lies 2.0 meV per Co or Mn atom below parallel spins. Relaxing this order promised next to no gain, so its structure is the one to which the parallel start relaxed. The list leaves out further states, from −1.7 up.", "The electrons with a U may settle in several states, and this is the lowest that a search found in this cell. The orbitals with a U have less symmetry than the starting structure, and the atoms were free to follow."]}}